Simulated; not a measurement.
{"formula": "Sr2PdAu", "space_group": "P2_1/m", "property": "relaxed structure and formation energy", "method": {"name": "r²SCAN", "program": "dft", "known_error": "On alloys and other crystals with few anions or none in our tests, it missed measured formation enthalpies by 0.05 eV per atom and volumes by 1.5% on average. Its competing phases and elements may have used one too. Put on one zero, their energies agreed within 0.13 meV per atom in nine of ten, but about one magnetic run in fifty ended in another state."}, "notes": ["A learned potential took the relaxation's first steps, and DFT finished it. No distortion of lower symmetry was looked for, except any that an order of spins or orbitals brings, so the crystal may be unstable against one.", "The values with spin–orbit coupling rest on a further run, with no atom moved. All the others leave it out.", "The hull is built from a list of measured and predicted phases of these elements, in the same method. Most of those were relaxed by a learned potential and then loosely by DFT, which in a few left the potential's cell as it was.", "In our tests the cohesive energies of 22 transition metals missed by 0.4 eV per atom on average, and a compound carries its elements' errors in proportion.", "The states at the Fermi level are averaged over about 0.1 eV.", "A label such as Sr1 counts that element's sites, in the structure's order."], "values": {"formation_energy_eV_per_atom": -0.736, "energy_above_hull_meV_per_atom": 0, "cohesive_energy_eV_per_atom": 3.51, "band_gap_eV": 0.0, "states_at_fermi_level_per_eV_per_atom": 0.39, "unenhanced_sommerfeld_coefficient_mJ_per_K2_per_mol_of_atoms": 0.92, "density_g_per_cm3": 7.0, "volume_Å3_per_atom": 28.39, "magnetic_order": "none", "formation_energy_with_spin_orbit_eV_per_atom": -0.732, "band_gap_with_spin_orbit_eV": 0.0, "states_at_fermi_level_with_spin_orbit_per_eV_per_atom": 0.41, "dimensions_of_bonding": 3, "is_polar": false, "nearest_neighbours_Å": {"Pd–Au": 2.85, "Sr–Pd": 3.22}, "neighbours": {"Sr1": "4 Pd (2 at 3.23, 1 at 3.26 and 1 at 3.32 Å), 3 Au (2 at 3.24 and 1 at 3.25 Å) and 6 Sr (2 at 3.96, 2 at 4.02 and 2 at 4.06 Å)", "Sr2": "3 Pd (2 at 3.22 and 1 at 3.23 Å), 4 Au (1 at 3.24, 2 at 3.25 and 1 at 3.31 Å) and 6 Sr (2 at 3.92, 2 at 4.06 and 2 at 4.09 Å)", "Pd": "2 Au at 2.85 Å (108° apart) and 7 Sr at 3.22 to 3.32 Å", "Au": "2 Pd at 2.85 Å (108° apart) and 7 Sr (3 at 3.24, 3 at 3.25 and 1 at 3.31 Å)"}, "lowest_mixture_of_other_formulas": [{"formula": "Sr4PdAu3", "space_group": "Pmm2", "share_of_atoms": 0.5, "formation_energy_eV_per_atom": -0.773, "structure_is_from": "Alexandria"}, {"formula": "Sr4Pd3Au", "space_group": "Pmm2", "share_of_atoms": 0.5, "formation_energy_eV_per_atom": -0.672, "structure_is_from": "Alexandria"}], "energy_above_that_mixture_meV_per_atom": -13}, "structure": {"cell": {"a": 6.139, "b": 4.607, "c": 8.57, "beta": 110.42}, "sites": [["Sr", "2e", 0.2202, 0.25, 0.4326], ["Sr", "2e", 0.2242, 0.25, 0.9288], ["Pd", "2e", 0.6431, 0.25, 0.285], ["Au", "2e", 0.6494, 0.25, 0.7864]], "relaxed_in": "r²SCAN", "before_relaxation": {"source": "a calculated one from the Alexandria database", "space_group": "P2_1/m", "cell": {"a": 6.179, "b": 4.654, "c": 8.587, "beta": 110.33}, "sites": [["Sr", "2e", 0.2205, 0.25, 0.4332], ["Sr", "2e", 0.2248, 0.25, 0.9283], ["Pd", "2e", 0.6467, 0.25, 0.2865], ["Au", "2e", 0.6527, 0.25, 0.7875]]}}, "notes_on_the_results": {"notes": ["The formation energy is relative to fcc Sr (ferromagnetic in r²SCAN, unlike the real metal; the moments lower it by about 8 meV per atom), fcc Pd (ferromagnetic in r²SCAN, unlike the real metal; the moments lower it by about 10 meV per atom) and fcc Au.", "Learned potentials relaxed some other structures of this formula and put them higher, and DFT didn't calculate them. The nearest is in space group Fm-3m, and is estimated to lie about 65 meV per atom higher.", "The relaxed crystal is itself among the listed phases, one from Alexandria.", "No lower state came from starting with parallel spins."]}, "run_times": {"relaxation_and_ground_state": ["The learned potential PET-MAD, first guess at the structure, which DFT may not use (8 atoms): 12 s on 4 vCPUs (AMD EPYC).", "r²SCAN single point, 4 runs (8 atoms): from 11 s (150 k-points, light settings) to 22 s (150 k-points, spin-polarised, light settings) on 4 vCPUs (AMD EPYC), summing to 69 s.", "r²SCAN single point (8 atoms, 378 k-points): 12 s on 16 vCPUs (AMD EPYC).", "r²SCAN relaxation (8 atoms, 180 k-points, 4 steps): 14 s on 16 vCPUs (AMD EPYC).", "r²SCAN single point with band energies (8 atoms, 210 k-points, bands at 272 k-points): 15 s on 16 vCPUs (AMD EPYC).", "r²SCAN single point with density of states (8 atoms, 96 k-points, 768-point k-mesh for the density of states): 20 s on 16 vCPUs (AMD EPYC).", "r²SCAN+SOC single point with density of states (8 atoms, 96 k-points, 768-point k-mesh for the density of states): 97 s on 16 vCPUs (Intel Xeon).", "Together these used 48 vCPU-minutes."]}}